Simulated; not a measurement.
{"formula": "Bi2Ga4O9", "space_group": "Pbam", "property": "phonon spectrum", "method": {"name": "harmonic phonons by finite displacements in r²SCAN", "program": "Our DFT code for the forces and phonopy 4.13 for the interpolation, with our own scripts for the force constants and sums", "known_error": "In our tests of r²SCAN, 11 of 136 crystals with a measured structure had an imaginary mode, and in 7 crystals whose lowest mode was at 20i to 73i cm⁻¹, VASP's lay within 9 cm⁻¹ of it."}, "notes": ["The force constants are from frozen waves at 8 distinct wavevectors, on a superlattice that is at least 11 Å across.", "The LO–TO splitting is from Born charges and ε∞ found by perturbation theory in our DFT code with r²SCAN.", "The optical frequencies at Γ are without the shift of the longitudinal modes.", "The zone's boundary is listed only where a wave doubles the cell.", "The dispersion's lines are in the reciprocal axes of the conventional cell, and run from Γ up to the wave that doubles the primitive cell. A point with * is interpolated, which is least sure for the lowest branches, and can make a real mode imaginary. At ζ = 0 the longitudinal modes have their shift for that direction. A mode with * that lies below the lowest calculated one may be the interpolation's own error.", "A negative frequency is an imaginary one.", "Wavevectors q are in the reciprocal axes of the conventional cell.", "The vibrations are calculated without spin–orbit coupling, which can shift them with such heavy atoms.", "The remaining notes are on the crystal's structure and ground state.", "With spin–orbit coupling a gap in r²SCAN is usually too narrow, so it needn't be nearer the real one than the gap without."], "caution": "Some of these results are doubtful; see the notes after them.", "values": {"has_imaginary_modes": true, "most_imaginary_frequency_cm-1": -38, "most_imaginary_at": "Γ", "highest_frequency_cm-1": 877, "optical_frequencies_at_gamma_cm-1": [-38, 53, 65, 66, 73, 90, 92, 96, 101, 107, 108, 115, 117, 122, 130, 135, 135, 140, 157, 158, 168, 174, 181, 182, 191, 202, 203, 209, 214, 214, 216, 233, 236, 238, 269, 278, 292, 292, 294, 297, 302, 310, 311, 323, 335, 342, 347, 350, 357, 359, 362, 363, 369, 376, 382, 399, 417, 418, 436, 442, 453, 473, 474, 494, 511, 539, 554, 559, 561, 563, 566, 569, 583, 609, 618, 623, 631, 648, 670, 691, 693, 699, 711, 777, 791, 860, 865], "highest_longitudinal_frequency_at_gamma_cm-1": 877, "frequencies_at_zone_boundary_cm-1": {"q = (0, 1/2, 0)": [-38, -38, 53, 53, 59, 59, 77, 77, 92, 92, 94, 94, 101, 101, 121, 121, 124, 124, 150, 150, 155, 155, 164, 164, 169, 169, 175, 175, 203, 203, 213, 213, 219, 219, 233, 233, 266, 266, 276, 276, 290, 290, 297, 297, 329, 329, 339, 339, 342, 342, 352, 352, 355, 355, 373, 373, 386, 386, 420, 420, 422, 422, 471, 471, 489, 489, 522, 522, 552, 552, 558, 558, 566, 566, 575, 575, 618, 618, 624, 624, 673, 673, 694, 694, 709, 709, 784, 784, 871, 871], "q = (1/2, 1/2, 0)": [-37, -37, 49, 49, 60, 60, 70, 70, 91, 91, 96, 96, 112, 112, 124, 124, 131, 131, 149, 149, 149, 149, 169, 169, 179, 179, 181, 181, 195, 195, 209, 209, 215, 215, 238, 238, 240, 240, 277, 277, 295, 295, 296, 296, 321, 321, 329, 329, 340, 340, 360, 360, 361, 361, 378, 378, 395, 395, 422, 422, 427, 427, 454, 454, 486, 486, 526, 526, 537, 537, 567, 567, 567, 567, 568, 568, 616, 616, 625, 625, 673, 673, 690, 690, 732, 732, 776, 776, 868, 868], "q = (1/2, 0, 0)": [-14, -14, 54, 54, 60, 60, 73, 73, 91, 91, 92, 92, 109, 109, 119, 119, 120, 120, 138, 138, 158, 158, 163, 163, 165, 165, 193, 193, 195, 195, 203, 203, 216, 216, 241, 241, 269, 269, 278, 278, 288, 288, 294, 294, 315, 315, 335, 335, 340, 340, 357, 357, 368, 368, 376, 376, 394, 394, 416, 416, 423, 423, 456, 456, 460, 460, 526, 526, 549, 549, 564, 564, 567, 567, 573, 573, 613, 613, 628, 628, 670, 670, 687, 687, 731, 731, 783, 783, 866, 866], "q = (0, 1/2, 1/2)": [14, 14, 57, 57, 68, 68, 81, 81, 87, 87, 97, 97, 106, 106, 112, 112, 142, 142, 157, 157, 172, 172, 177, 177, 189, 189, 191, 191, 203, 203, 203, 203, 231, 231, 243, 243, 254, 254, 275, 275, 288, 288, 294, 294, 305, 305, 317, 317, 320, 320, 356, 356, 368, 368, 390, 390, 409, 409, 428, 428, 434, 434, 480, 480, 486, 486, 490, 490, 542, 542, 546, 546, 568, 568, 585, 585, 627, 627, 669, 669, 678, 678, 679, 679, 700, 700, 782, 782, 862, 862], "q = (1/2, 1/2, 1/2)": [18, 18, 66, 66, 75, 75, 77, 77, 90, 90, 95, 95, 106, 106, 113, 113, 123, 123, 161, 161, 168, 168, 172, 172, 188, 188, 196, 196, 202, 202, 221, 221, 238, 238, 241, 241, 246, 246, 277, 277, 286, 286, 303, 303, 306, 306, 308, 308, 335, 335, 339, 339, 366, 366, 401, 401, 408, 408, 410, 410, 447, 447, 464, 464, 485, 485, 500, 500, 541, 541, 556, 556, 558, 558, 586, 586, 631, 631, 648, 648, 678, 678, 688, 688, 719, 719, 773, 773, 863, 863], "q = (0, 0, 1/2)": [22, 37, 49, 56, 67, 70, 72, 83, 91, 98, 100, 102, 103, 109, 113, 115, 116, 140, 154, 156, 162, 162, 170, 183, 184, 192, 193, 195, 206, 209, 212, 225, 235, 238, 239, 240, 242, 264, 269, 276, 277, 289, 296, 303, 312, 314, 320, 324, 324, 324, 332, 349, 353, 369, 371, 383, 399, 402, 407, 413, 435, 445, 477, 478, 491, 492, 504, 509, 527, 537, 552, 552, 559, 570, 587, 591, 613, 643, 659, 660, 675, 682, 683, 687, 696, 710, 776, 789, 859, 862], "q = (1/2, 0, 1/2)": [24, 24, 60, 60, 71, 71, 81, 81, 90, 90, 103, 103, 109, 109, 111, 111, 127, 127, 139, 139, 166, 166, 181, 181, 192, 192, 197, 197, 207, 207, 216, 216, 228, 228, 247, 247, 248, 248, 284, 284, 290, 290, 295, 295, 303, 303, 316, 316, 327, 327, 349, 349, 350, 350, 389, 389, 406, 406, 425, 425, 433, 433, 463, 463, 491, 491, 494, 494, 544, 544, 545, 545, 572, 572, 586, 586, 630, 630, 649, 649, 678, 678, 687, 687, 716, 716, 776, 776, 862, 862]}, "dispersion_cm-1": {"(ζ, 0, 0)": {"ζ = 0": [-38, 0, 0, 0, 53, 65, 66, 73, 90, 93, 96, 101, 107, 108, 117, 122, 124, 130, 135, 135, 151, 157, 158, 168, 174, 181, 182, 196, 202, 203, 209, 214, 214, 216, 233, 236, 238, 269, 287, 291, 292, 294, 297, 302, 310, 311, 323, 335, 347, 350, 357, 358, 359, 362, 369, 376, 382, 399, 415, 417, 418, 436, 442, 453, 473, 474, 511, 539, 539, 559, 561, 563, 566, 567, 569, 583, 609, 618, 623, 631, 648, 680, 693, 699, 711, 736, 777, 791, 860, 872], "ζ = 1/4*": [-33, 22, 33, 43, 44, 64, 76, 77, 83, 91, 95, 99, 102, 112, 117, 123, 123, 125, 133, 146, 148, 158, 160, 161, 170, 176, 187, 192, 201, 202, 205, 207, 215, 216, 235, 240, 252, 271, 278, 286, 294, 294, 296, 297, 313, 313, 324, 336, 345, 348, 350, 358, 363, 372, 372, 379, 380, 399, 415, 417, 418, 441, 444, 445, 468, 472, 515, 535, 542, 555, 562, 564, 567, 568, 568, 580, 610, 616, 625, 630, 655, 679, 690, 692, 718, 738, 778, 789, 862, 870], "ζ = 1/2": [-14, -14, 54, 54, 60, 60, 73, 73, 91, 91, 92, 92, 109, 109, 119, 119, 120, 120, 138, 138, 158, 158, 163, 163, 165, 165, 193, 193, 195, 195, 203, 203, 216, 216, 241, 241, 269, 269, 278, 278, 288, 288, 294, 294, 315, 315, 335, 335, 340, 340, 357, 357, 368, 368, 376, 376, 394, 394, 416, 416, 423, 423, 456, 456, 460, 460, 526, 526, 549, 549, 564, 564, 567, 567, 573, 573, 613, 613, 628, 628, 670, 670, 687, 687, 731, 731, 783, 783, 866, 866]}, "(0, ζ, 0)": {"ζ = 0": [-38, 0, 0, 0, 53, 65, 66, 81, 90, 92, 96, 101, 108, 108, 115, 117, 122, 135, 135, 139, 140, 157, 158, 171, 174, 181, 182, 191, 202, 203, 209, 214, 216, 232, 233, 238, 239, 269, 278, 291, 292, 294, 297, 302, 311, 321, 323, 335, 342, 347, 350, 357, 359, 363, 369, 373, 376, 391, 399, 418, 436, 442, 453, 473, 474, 494, 511, 539, 554, 554, 559, 563, 564, 566, 569, 583, 609, 618, 623, 631, 670, 674, 691, 699, 707, 711, 777, 791, 865, 877], "ζ = 1/4*": [-41, 18, 30, 32, 45, 63, 77, 82, 87, 91, 95, 101, 103, 111, 112, 119, 124, 131, 139, 145, 145, 162, 162, 166, 169, 173, 181, 191, 195, 204, 213, 214, 215, 228, 232, 236, 249, 270, 275, 286, 291, 294, 294, 298, 322, 326, 330, 337, 342, 345, 351, 355, 355, 358, 374, 375, 380, 390, 396, 418, 427, 453, 460, 462, 473, 501, 513, 533, 553, 553, 558, 561, 564, 568, 569, 581, 613, 620, 622, 629, 671, 674, 691, 698, 708, 710, 779, 789, 866, 875], "ζ = 1/3*": [-41, -21, 39, 42, 58, 61, 72, 84, 87, 90, 97, 98, 100, 107, 115, 120, 124, 129, 142, 148, 149, 160, 164, 165, 167, 172, 175, 185, 198, 204, 214, 214, 215, 225, 232, 235, 255, 272, 273, 283, 291, 292, 295, 298, 326, 328, 333, 339, 342, 344, 351, 354, 355, 356, 374, 377, 378, 393, 400, 418, 424, 443, 466, 470, 473, 500, 515, 530, 552, 553, 557, 560, 565, 567, 571, 579, 614, 621, 621, 628, 672, 674, 692, 696, 708, 710, 780, 787, 868, 874], "ζ = 1/2": [-38, -38, 53, 53, 59, 59, 77, 77, 92, 92, 94, 94, 101, 101, 121, 121, 124, 124, 150, 150, 155, 155, 164, 164, 169, 169, 175, 175, 203, 203, 213, 213, 219, 219, 233, 233, 266, 266, 276, 276, 290, 290, 297, 297, 329, 329, 339, 339, 342, 342, 352, 352, 355, 355, 373, 373, 386, 386, 420, 420, 422, 422, 471, 471, 489, 489, 522, 522, 552, 552, 558, 558, 566, 566, 575, 575, 618, 618, 624, 624, 673, 673, 694, 694, 709, 709, 784, 784, 871, 871]}, "(0, 0, ζ)": {"ζ = 0": [-38, 0, 0, 0, 65, 66, 73, 89, 90, 92, 96, 101, 107, 108, 115, 122, 129, 130, 135, 135, 140, 157, 158, 168, 174, 181, 182, 191, 202, 205, 209, 214, 214, 216, 233, 236, 238, 269, 278, 292, 294, 297, 302, 306, 310, 311, 323, 335, 342, 347, 350, 357, 359, 362, 363, 369, 376, 382, 417, 418, 431, 436, 442, 473, 474, 494, 511, 515, 539, 554, 559, 561, 563, 566, 569, 583, 609, 623, 631, 648, 670, 691, 693, 699, 706, 711, 777, 791, 860, 865], "ζ = 1/4*": [22, 31, 39, 44, 54, 67, 74, 81, 93, 95, 96, 104, 109, 110, 114, 123, 125, 129, 148, 150, 150, 162, 162, 165, 180, 188, 188, 198, 201, 210, 211, 215, 218, 223, 224, 236, 246, 276, 283, 283, 286, 286, 302, 303, 308, 312, 323, 336, 336, 338, 346, 355, 356, 367, 372, 376, 376, 379, 408, 416, 433, 444, 459, 479, 483, 493, 505, 520, 527, 547, 549, 560, 562, 570, 581, 585, 612, 634, 643, 652, 671, 688, 689, 698, 701, 708, 776, 790, 860, 863], "ζ = 1/2": [22, 37, 49, 56, 67, 70, 72, 83, 91, 98, 100, 102, 103, 109, 113, 115, 116, 140, 154, 156, 162, 162, 170, 183, 184, 192, 193, 195, 206, 209, 212, 225, 235, 238, 239, 240, 242, 264, 269, 276, 277, 289, 296, 303, 312, 314, 320, 324, 324, 324, 332, 349, 353, 369, 371, 383, 399, 402, 407, 413, 435, 445, 477, 478, 491, 492, 504, 509, 527, 537, 552, 552, 559, 570, 587, 591, 613, 643, 659, 660, 675, 682, 683, 687, 696, 710, 776, 789, 859, 862]}}, "density_of_states": {"bin_width_cm-1": 50, "percent_of_modes": [2, 10, 8, 11, 9, 8, 8, 7, 5, 5, 4, 6, 4, 5, 2, 2, 0, 2], "percent_imaginary": 0.9}, "mean_frequency_cm-1": null, "zero_point_energy_meV_per_atom": null, "vibrational_entropy_J_per_K_mol_atoms": null, "isochoric_heat_capacity_J_per_K_mol_atoms": null}, "structure": {"cell": {"a": 7.965, "b": 8.311, "c": 5.906}, "sites": [["Bi", "4g", 0.1748, 0.3297, 0], ["Ga", "4e", 0, 0, 0.2582], ["Ga", "4h", 0.1492, 0.6632, 0.5], ["O", "2d", 0, 0.5, 0.5], ["O", "4g", 0.1473, 0.0685, 0], ["O", "4h", 0.1321, 0.0927, 0.5], ["O", "8i", 0.1301, 0.7929, 0.2433]], "relaxed_in": "r²SCAN", "starting_structure": "a calculated one from the Materials Project"}, "measured": ["The measured highest infrared-active phonon that isn't an LO mode is 851 cm⁻¹, by infrared absorption, on a powder (Rüscher et al., Diffusion Fundamentals, 2010).", "A measured frequency includes anharmonicity, which a harmonic one leaves out, and a mode that the measurement doesn't see can lie higher."], "ground_state": {"method": "r²SCAN", "program": "our DFT code", "energy_above_hull_meV_per_atom": 0, "magnetic_order": "none"}, "notes_on_the_results": {"notes": ["There are imaginary modes at 4 of the 8 wavevectors that were calculated. The lowest calculated mode is 38i cm⁻¹ at Γ. It has 56% of its kinetic energy on O and 35% on Bi, and moves the atoms mostly along c. O moves furthest. So the crystal would distort at 0 K, unless zero-point motion prevents it. Heat can make such a structure stable, which harmonic phonons can't show.", "The sums over the modes don't count as values, since they need every mode to be real. With every imaginary mode, which is 0.9% of all, taken as a real one of the same size, the sums over the zone give a mean frequency of 347 cm⁻¹, a zero-point energy of 64.5 meV per atom, and at 298 K an entropy of 22.0 and a heat capacity of 19.2 J/(K·mol of atoms). The lowest gap in the spectrum runs from 591 to 609 cm⁻¹.", "The remaining notes are on the crystal's structure and ground state.", "The crystal's relaxation began in space group Pnma with 60 atoms in the primitive cell, and ended within 0.03 Å of the higher symmetry of space group Pbam.", "The ground state's band edges weren't searched for again with spin–orbit coupling, so its gap with that may be too wide.", "Without spin–orbit coupling, a wide gap in r²SCAN of an oxide of Bi is typically within about 10% of the measured edge of absorption."]}, "run_times": {"this_property": ["Our DFT code, r²SCAN single point (30 atoms, 32 k-points): 30 s on 4 vCPUs (AMD EPYC).", "Our DFT code, r²SCAN single point, 121 runs: from 9 s (30 atoms, 32 k-points) to 47 s (60 atoms, 16 k-points) on 16 vCPUs (AMD EPYC), summing to 61 min.", "Our DFT code, r²SCAN DFPT permittivity and Born charges with their ground state (30 atoms, 24 k-points, further k-points of its own for the field's response): 40 s on 16 vCPUs (AMD EPYC).", "phonopy, phonon spectrum and thermal properties from given force constants (30 atoms): 6 s on 4 vCPUs (AMD EPYC).", "phonopy, phonon density of states from given force constants (30 atoms): 3 s on 4 vCPUs (AMD EPYC).", "phonopy, phonon dispersion from given force constants (30 atoms): 2 s on 4 vCPUs (AMD EPYC).", "Together these used 16 vCPU-hours."]}}